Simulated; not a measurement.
{"formula": "Cs2Li2GeCl6", "space_group": "C2/m", "property": "Bader charges", "method": {"name": "r²SCAN+rVV10, with Bader's analysis of the density", "program": "our DFT code", "known_error": "In our tests on over 100 crystals, our DFT code's and VASP's mean charges of an element differed by 0.01 e in the median, and by about 0.3 e at most, in perchlorates, where our DFT code's match a calculation with all the electrons."}, "notes": ["A Bader charge is not an oxidation state: in a salt it's usually smaller, and in an alloy it also counts how the atoms share the space.", "Our own script averages the atoms' charges, and gives any maximum of the density on a bond between two like atoms of a non-metal or metalloid to those atoms.", "The remaining notes are on the crystal's structure and ground state.", "The gap of a halide in r²SCAN+rVV10 is typically 25 to 35% too narrow, by our tests."], "structure": {"cell": {"a": 12.87, "b": 7.349, "c": 7.496, "beta": 117.45}, "sites": [["Cs", "4i", 0.2232, 0, 0.6869], ["Li", "4i", 0.4233, 0, 0.2521], ["Ge", "2a", 0, 0, 0], ["Cl", "4i", 0.2339, 0, 0.1754], ["Cl", "8j", 0.0239, 0.2466, 0.2745]], "relaxed_in": "r²SCAN+rVV10", "starting_structure": "a calculated one from the Alexandria database"}, "values": {"mean_charges_e": {"Cs": 0.88, "Li": 0.89, "Ge": 1.21, "Cl": -0.79}, "mean_basin_volumes_Å3": {"Cs": 38.9, "Li": 3.9, "Ge": 16.2, "Cl": 35.4}}, "ground_state": {"method": "r²SCAN+rVV10", "program": "our DFT code", "energy_above_hull_meV_per_atom": 84, "magnetic_order": "none"}, "run_times": {"this_property": ["Our DFT code, r²SCAN+rVV10 single point with Bader charges (11 atoms, 120 k-points): 11 s on 16 vCPUs (Intel Xeon)."]}}